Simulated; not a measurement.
{"formula": "Cu2HgSiTe3S", "space_group": "Cm", "property": "effective masses", "method": {"name": "r²SCAN+rVV10 without spin–orbit coupling or phonons, as the bare bands' conductivity masses, averaged over each edge's carriers at 300 K", "program": "The DFT code and BoltzTraP2 26.3.1"}, "notes": ["A carrier's mass is the harmonic mean over directions.", "The distance to the next band is the least at one k-point, among the states within 0.1 eV of the edge.", "Spin–orbit coupling on its heavy atoms can change the masses markedly.", "Coordinates of k are in the reciprocal axes of the conventional cell.", "The remaining notes are on the crystal's structure and ground state.", "The ground state's two gaps alone don't show whether spin–orbit coupling has inverted the bands.", "r²SCAN+rVV10 puts Cu's and Ag's filled d levels too high, so such a compound's gap is typically 0.6 to 1.1 eV too narrow, and can close."], "caution": "Some of these results are doubtful; see the notes after them.", "values": {"electron_mass_mₑ": 0.18, "electron_masses_by_direction_mₑ": {"along b": 0.13, "along a": 0.16, "normal to the ab plane": 0.36}, "electron_density_of_states_mass_mₑ": 0.18, "effective_density_of_conduction_states_at_300_K_per_cm3": 2e+18, "conduction_bottom_at": "zone-boundary point k = (1, 0, −0.5)", "distance_to_the_next_conduction_band_eV": 1.63, "hole_mass_mₑ": 0.34, "hole_masses_by_direction_mₑ": {"at 5° from the normal to the bc plane": 0.14, "along b": 0.85, "at 5° from c": 1.6}, "hole_density_of_states_mass_mₑ": 0.6, "effective_density_of_valence_states_at_300_K_per_cm3": 1.2e+19, "valence_top_at": "Γ", "distance_to_the_next_valence_band_eV": 0.08}, "structure": {"cell": {"a": 8.411, "b": 8.466, "c": 7.002, "beta": 125.91}, "sites": [["Cu", "4b", 0, 0.2233, 0], ["Hg", "2a", 0.5018, 0, 0.4775], ["Si", "2a", 0.0093, 0, 0.455], ["Te", "2a", 0.6353, 0, 0.1895], ["Te", "4b", 0.1296, 0.2261, 0.7465], ["S", "2a", 0.0992, 0, 0.2227]], "relaxed_in": "r²SCAN+rVV10", "starting_structure": "a calculated one from the Open Quantum Materials Database"}, "ground_state": {"method": "r²SCAN+rVV10", "program": "dft", "energy_above_hull_meV_per_atom": 45, "magnetic_order": "none"}, "notes_on_the_results": {"notes": ["The gap of these bands, 0.22 eV, is well under HSE06's with spin–orbit coupling, 0.68, so a light band's mass is probably too light."], "on_the_method": {"known_error": "These bands' gap is far from HSE06's, which our tests don't cover, and a light band's mass can then be off by a factor of two or more."}}, "run_times": {"this_property": ["r²SCAN+rVV10 single point with band energies, 5 runs (8 atoms, 120 k-points): from 11 s (bands at 72 k-points) to 26 s (bands at 284 k-points) on 16 vCPUs, summing to 99 s.", "r²SCAN+rVV10 single point with band energies (8 atoms, 120 k-points, bands at 23 k-points): 21 s on 4 vCPUs (AMD EPYC).", "BoltzTraP2, band interpolation and Boltzmann transport (8 atoms, 4 bands, 605 irreducible k-points): 31 s on 4 vCPUs (AMD EPYC).", "Together these used 30 vCPU-minutes."]}}